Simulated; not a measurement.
{"formula": "SrCaCuSb2", "space_group": "Cmc2_1", "property": "plasma frequency and Fermi velocity", "method": {"name": "r²SCAN+rVV10", "program": "The DFT code and BoltzTraP2 26.3.1", "known_error": "In our tests on 28 metals, its plasma frequencies missed the measured ones by 13% in the median and were mostly too high, most of all in the magnets Fe and FeSn, at 1.7 and 2.6 times the measured."}, "notes": ["BoltzTraP2 interpolated the bands from 352 irreducible k-points. The sums over the Fermi surface are at 300 K, without spin–orbit coupling. The plasma frequency is Drude's, unscreened. All electrons are taken to have one mean free path λ, which isn't calculated. Correlations that make electrons heavier are left out."], "structure": {"cell": {"a": 4.583, "b": 17.228, "c": 7.131}, "sites": [["Sr", "4a", 0, 0.2074, 0], ["Ca", "4a", 0, 0.0135, 0.2642], ["Cu", "4a", 0, 0.4142, 0.1109], ["Sb", "4a", 0, 0.1559, 0.5301], ["Sb", "4a", 0, 0.436, 0.4869]], "relaxed_in": "r²SCAN+rVV10", "starting_structure": "a calculated one from the Open Quantum Materials Database"}, "values": {"plasma_frequency_eV": 2.42, "rms_fermi_velocity_1e5_m_per_s": 3.38, "resistivity_times_mean_free_path_1e-16_ohm_m2": 30.5, "lowest_plasma_frequency_eV": 1.63, "highest_plasma_frequency_eV": 3.05, "resistivity_times_mean_free_path_along_best_axis_1e-16_ohm_m2": 20.7, "resistivity_times_mean_free_path_along_worst_axis_1e-16_ohm_m2": 64.2}, "ground_state": {"method": "r²SCAN+rVV10", "program": "dft", "energy_above_hull_meV_per_atom": 87, "magnetic_order": "none"}, "notes_on_the_results": {"notes": ["The plasma frequency is 3.05 eV along a, 2.36 along c and 1.63 along b, with a root mean square of 2.42. On their own k-mesh, these sums have 0.55 states per eV and atom at the Fermi level.", "The resistivity times λ is 20.7 × 10⁻¹⁶ Ω m² along a, 28.9 along c and 64.2 along b, with a harmonic mean of 30.5."]}, "run_times": {"this_property": ["r²SCAN+rVV10 single point with band energies, 5 runs (10 atoms, 162 k-points): from 14 s (bands at 70 k-points) to 63 s (bands at 320 k-points) on 16 vCPUs, summing to 2.7 min.", "BoltzTraP2, band interpolation and Boltzmann transport, 3 runs (10 atoms, 6 bands): from 3 s (70 irreducible k-points) to 5 s (352 irreducible k-points) on 4 vCPUs (AMD EPYC), summing to 12 s.", "Together these used 45 vCPU-minutes."]}}